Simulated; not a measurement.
{"film": "amorphous Ga–Zn oxide (Ga:Zn = 1:2)", "defect": "an oxygen vacancy", "method": "Plane-wave PAW DFT in VASP 6.6.1, with the potentials In_d, Ga_d_GW, Zn, O and H, at 450 eV, in a periodic amorphous cell of about 72 metal atoms, made self-consistent at the one k-point (¼, ¼, ¼). Each run begins with a rough one in PBEsol, which in a charged cell gives a BRMIX warning, as it starts from neutral atoms. Every run is a single point at a structure that r²SCAN relaxed in our DFT code, in a cell that a learned potential had quenched. A defect's structure is a minimum from a search about one site. It needn't be the lowest there, nor its charge the stable one. The cell has one defect for about 100 O, and a uniform background cancels any charge. Its O are matched to the perfect film's by the least movement, which also names any vacant site, and a distance from the defect is from the nearest of that site and its H. The O K edge is the absorption of X-rays by one O's 1s electron, in the dipole approximation, as the mean of three polarisations. The cell is made self-consistent, without spin, with a whole 1s electron or half of one taken from that O and from the cell, in the meta-GGA r²SCAN or LAK. With that density held, the empty levels are found at four special k-points. A line's energy is its level, plus the cost in total energy of the whole hole in the same functional, plus one constant for each method, which puts crystalline ZnO's highest peak at 537.6 eV, the median of seven published spectra, which span 1.1 eV. Lines are Gaussians, 1 eV wide at half height, and there are no vibrations or excitations of a second electron. Everything is for 528 to 548 eV. The edge is where the cross-section first reaches 0.25 Mb, the mean energy is weighted by it, and a peak is a maximum that stands out by 3% of the highest. An initial-state shift is the depth of r²SCAN's 1s level with no hole, less the mean in the perfect cell. For that, the levels of the half of the atoms that lie furthest from the defect are aligned with the perfect cell's. The O is the hydroxyl's, or at a vacancy the one within 4 Å whose level the vacancy changes most, up or down. It's compared with the O at the same site of the perfect film. A film's spectrum would be the mean over all its O. In, Ga and Zn count as bonded to O within 2.65, 2.35 and 2.5 Å, and to H within 2.45, 2.2 and 2.25, and H to O within 1.3.", "film's_making": "The film is modelled by 7 cubic, periodic and stoichiometric cells of 156 atoms, with no surface and no hydrogen of their own. A learned potential cooled each from a melt, at 30 K/ps from 1,900 to 700 K, at no pressure. Most compositions were cooled more slowly, but those like this one then tend to crystallise. 1 more of this film's cells was dropped for beginning to crystallise. r²SCAN relaxed the cells to zero pressure, though a cube keeps a shear stress of about 1 GPa, and aged them: it put a vacancy (neutral, and +2) or a proton at each O, or a hydride beside each metal atom, relaxed, undid that and relaxed again, and kept any form that was over 0.04 eV lower with no O–O or metal–metal bond. A wider search can still find lower ones. A sputtered or ALD film isn't made so, and its structure may differ.", "known_errors": "At three sites in r²SCAN with a whole hole, a 3×3×3 mesh in place of the four k-points changed the cross-section by 1% on average, and moved the edge and peaks by at most 0.1 eV, though a faint peak can come or go. No larger cell was tried, and no second code has repeated a spectrum.", "lab_check": "Six measured peaks of crystalline β-Ga₂O₃, In₂O₃ and Mg(OH)₂ were compared with our nearest ones. On the scale that we had fixed beforehand, from the highest peaks of ZnO and MgO, r²SCAN's with a whole hole were 1.0 eV off on average, or 30% of the peaks' spacing, which misses our bar of 15%. That matched different peaks of MgO, so after seeing the spectra we set the scale here on ZnO alone. On it the miss is 0.5 eV (15%) with a whole hole in either functional, which is no fresh test. Half a hole does as well on the oxides, but gives no separate first peak in the hydroxide. The heights weren't checked, and we found no measured spectrum of a film like these or of a defect.", "series": "O K edges: oxygen vacancies in amorphous Ga–Zn oxide (Ga:Zn = 1:2)", "cell": {"name": "cell 2, site 131", "atoms_with_no_defect": "Ga24 Zn48 O84", "side_Å": 12.45, "film's_density_g/cm³": 5.14}, "charge": "0", "metals_about_the_vacant_site_in_the_perfect_film": "Ga2Zn", "atoms_within_4_Å_of_the_defect_or_described_below,_by_their_numbers_in_this_cell,_xyz_in_Å": "the vacant site: 0.00 0.00 0.00; Ga 2: 1.36 0.34 0.53; Ga 23: -1.12 0.59 0.93; Zn 37: -0.62 -1.56 -1.13; O 115: 2.02 1.13 -1.10; Zn 41: 0.60 0.77 -2.52; O 122: -2.07 1.81 -0.03; O 110: -2.35 -0.72 1.51; O 130: 1.27 -2.32 -1.18; O 79: 2.48 -0.86 1.29; O 141: -2.42 -1.03 -1.44; O 84: -0.71 1.50 2.54; O 81: 1.99 2.00 1.30; O 104: -0.83 -3.01 0.36; O 123: -0.08 -0.95 -3.13; O 76: -0.68 2.17 -2.72; Zn 26: -1.56 -2.36 2.15; Ga 4: 0.94 -3.59 0.12; Ga 20: 2.02 3.13 -0.31; Zn 59: 0.64 2.96 2.35; Zn 53: 1.92 -1.84 2.84; Zn 50: -3.76 -1.28 -0.07", "O": "atom 130", "is": "the most changed O within 4 Å", "neighbours_(and_how_many_O_each_metal_has)": "Ga at 1.85 Å (4 O), Zn at 2.02 Å (4 O), Zn at 2.03 Å (4 O), Zn at 2.20 Å (4 O)", "from_the_defect_Å": 2.89, "in_the_perfect_film": "Ga at 1.83 Å (4 O), Zn at 1.99 Å (4 O), Zn at 2.12 Å (4 O), Zn at 2.13 Å (5 O)", "moved_from_there_Å": 0.1, "initial-state_shift_in_r²SCAN_eV": 0.19, "of_which_the_change_from_the_perfect_film_eV": 0.28, "absorption_in_the_perfect_film": {"cross-section_in_Mb_at_every_0.5_eV_from_528_eV": {"r²SCAN, whole hole": "0.00 0.00 0.00 0.00 0.00 0.00 0.03 0.09 0.21 0.39 0.64 0.84 0.94 0.92 0.81 0.73 0.74 0.80 0.97 1.04 0.99 0.91 0.79 0.67 0.56 0.48 0.45 0.41 0.37 0.37 0.41 0.40 0.37 0.35 0.36 0.38 0.38 0.38 0.37 0.36 0.36", "r²SCAN, half a hole": "0.00 0.00 0.00 0.00 0.00 0.02 0.05 0.13 0.23 0.38 0.54 0.75 0.92 0.87 0.76 0.74 0.75 0.89 1.10 1.21 1.20 1.14 1.04 0.89 0.74 0.69 0.61 0.51 0.49 0.54 0.55 0.50 0.46 0.45 0.45 0.44 0.44 0.42 0.41 0.42 0.43", "LAK, whole hole": "0.00 0.00 0.00 0.00 0.00 0.01 0.04 0.11 0.23 0.43 0.67 0.83 0.90 0.87 0.78 0.72 0.73 0.80 0.95 1.01 0.94 0.85 0.74 0.62 0.53 0.45 0.43 0.40 0.36 0.37 0.40 0.39 0.36 0.35 0.36 0.37 0.37 0.38 0.36 0.35 0.35"}, "peaks_in_eV_(and_Mb)": {"r²SCAN, whole hole": "534.1 (0.95), 537.5 (1.04), 543.1 (0.41)", "r²SCAN, half a hole": "534.1 (0.92), 537.6 (1.22), 542.8 (0.55)", "LAK, whole hole": "534.1 (0.90), 537.4 (1.01), 543.1 (0.40)"}, "edge_eV": {"r²SCAN, whole hole": 532.14, "r²SCAN, half a hole": 532.08, "LAK, whole hole": 532.06}, "mean_energy_eV": {"r²SCAN, whole hole": 538.67, "r²SCAN, half a hole": 539.03, "LAK, whole hole": 538.64}}, "absorption_with_the_defect": {"cross-section_in_Mb_at_every_0.5_eV_from_528_eV": {"r²SCAN, whole hole": "0.00 0.00 0.00 0.00 0.00 0.00 0.02 0.09 0.26 0.52 0.74 0.88 0.99 0.93 0.78 0.69 0.71 0.79 0.88 0.88 0.80 0.78 0.79 0.70 0.57 0.46 0.42 0.38 0.35 0.37 0.46 0.52 0.48 0.39 0.36 0.37 0.38 0.38 0.37 0.36 0.35", "r²SCAN, half a hole": "0.00 0.00 0.00 0.00 0.00 0.01 0.05 0.15 0.31 0.52 0.67 0.83 0.99 0.89 0.74 0.73 0.79 0.93 1.08 1.05 0.98 0.99 0.97 0.86 0.72 0.64 0.55 0.47 0.44 0.51 0.61 0.63 0.55 0.48 0.46 0.45 0.44 0.43 0.41 0.40 0.41", "LAK, whole hole": "0.00 0.00 0.00 0.00 0.00 0.00 0.03 0.11 0.30 0.56 0.74 0.87 0.94 0.86 0.74 0.69 0.72 0.79 0.85 0.84 0.75 0.73 0.75 0.67 0.54 0.44 0.40 0.37 0.35 0.37 0.45 0.51 0.47 0.39 0.36 0.36 0.37 0.38 0.37 0.35 0.35"}, "peaks_in_eV_(and_Mb)": {"r²SCAN, whole hole": "534.1 (0.99), 537.2 (0.90), 543.5 (0.52)", "r²SCAN, half a hole": "534.0 (0.99), 537.1 (1.09), 543.3 (0.64)", "LAK, whole hole": "534.0 (0.94), 537.2 (0.86), 543.5 (0.51)"}, "edge_eV": {"r²SCAN, whole hole": 531.97, "r²SCAN, half a hole": 531.82, "LAK, whole hole": 531.89}, "mean_energy_eV": {"r²SCAN, whole hole": 538.68, "r²SCAN, half a hole": 538.94, "LAK, whole hole": 538.65}}, "change_from_the_perfect_film_eV": {"edge": {"r²SCAN, whole hole": -0.17, "r²SCAN, half a hole": -0.26, "LAK, whole hole": -0.17}, "mean energy": {"r²SCAN, whole hole": 0.01, "r²SCAN, half a hole": -0.08, "LAK, whole hole": 0.01}}, "run_times": ["r²SCAN ground state, with core levels and field gradients, in VASP, 2 runs (155 to 156 atoms): 425 to 499 s each on 16 vCPUs (Intel Xeon).", "r²SCAN single point with a core hole, and its absorption at that density, in VASP, 2 runs (155 to 156 atoms): 1,399 to 2,216 s each on 16 vCPUs (AMD EPYC).", "r²SCAN single point with half a core hole, and its absorption at that density, in VASP, 2 runs (155 to 156 atoms): 1,385 to 1,581 s each on 16 vCPUs (AMD EPYC, Intel Xeon).", "LAK single point with a core hole, and its absorption at that density, in VASP, 2 runs (155 to 156 atoms): 1,455 to 1,837 s each on 16 vCPUs (AMD EPYC).", "LAK ground state, with core levels and field gradients, in VASP, 2 runs (155 to 156 atoms): 324 to 695 s each on 16 vCPUs (AMD EPYC, Intel Xeon)."]}